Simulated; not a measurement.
{"material": "amorphous SiO₂/largely crystalline HfO₂ with an oxide layer of 75% Sc and 25% Zr", "family": "dipole layers between amorphous silica and largely crystalline hafnia", "design": {"dopant": "Sc", "codopant": "Zr", "share": 25}, "added_cations_1e14_per_cm2": {"Sc": 5.44, "Zr": 1.81}, "method": "Learned potentials made this structure. NEP89 quenched the two films, and PET-MAD relaxed them, and then, with every mass set to 25 u, melted the middle of the stack at 5000 K, held it at 3200 K for 4.5 ps, cooled it to 1400 K in 9 ps and then to 100 K, and relaxed it. r²SCAN at 500 eV (PAW, Γ point, dipole correction) then relaxed it for up to 12 steps, towards 0.12 eV/Å. Atoms tagged 0 stayed where the potentials put them, and those tagged 2 moved as one body. The undoped stacks' and crystalline oxides' values were calculated beforehand in the DFT code, with the same PAW files. A threshold shift is the vacuum step of a blank, which is the same stack with a layer of HfO₂, less this stack's.", "check_against_measurements": "This method missed its check: for six elements, differences between mean shifts were 0.32 V off, where 0.25 was allowed and predicting no change gives 0.44. That supports a large change's direction, and not its size. The other quantities are unchecked. Measured with Sc alone, in other stacks: −0.05 V for a whole film of its oxide, with fixed charge taken out (Adachi et al., ECS Transactions 11(4), 157, 2007). No measured shift was compared for Zr.", "limits": "There is no silicon channel, gate metal or fixed charge, and the layer was put at the interface by hand. The potentials have no explicit long-range electrostatics. PET-MAD's energies favour large dipoles more than r²SCAN's do, so it probably exaggerates differences between layers. The slab's free faces can set its gap. The melt's height is fixed by an assumed volume for each oxide, which the added thickness mostly repeats.", "note": "This is one small glass. Its step scatters from glass to glass by 0.6 to 1.2 V, depending on the layer, so only the mean of many is a prediction. A state's shares are as the DFT code divides it among the atoms, and another division would give other shares.", "zero_of_the_shifts": "The blank only adds HfO₂ to HfO₂, which should shift nothing, yet its vacuum step lies 0.26 ± 0.05 V from that of the stack with no layer, for an unknown cause. So the zero of these shifts is unsure by about that much, and those from the blank were mostly more negative than the measured ones. This layer's mean shift is negative from the blank and positive from the stack with no layer, so the calculation doesn't show which way it moves a threshold.", "threshold_shift_of_all_cells_V": {"mean": -0.124, "standard_error": 0.065, "cells": 127, "mean_from_the_stack_with_no_layer": 0.14}, "r2SCAN": {"vacuum_step_hafnia_less_silica_eV": -1.221, "slab_gap_eV": 4.391, "highest_filled_state_shares": {"O": 0.95, "Si": 0.0, "Hf": 0.03, "Sc": 0.01, "Zr": 0.01}, "lowest_empty_state_shares": {"O": 0.39, "Si": 0.0, "Hf": 0.61, "Sc": 0.0, "Zr": 0.0}, "threshold_shift_V": 0.245, "largest_force_left_eV_per_angstrom": 0.105, "dopants": {"Sc": {"effective_coordination_number": 4.6, "oxygen_bond_angstrom": 2.056, "share_of_its_oxygens_on_Si": 0.43, "share_of_its_oxygens_on_Hf": 0.64}, "Zr": {"effective_coordination_number": 4.62, "oxygen_bond_angstrom": 2.054, "share_of_its_oxygens_on_Si": 0.2, "share_of_its_oxygens_on_Hf": 0.8}}, "Si_O_Si_bridges": 42, "oxygens_on_one_Si": 12, "O_O_bonds": 0}, "structure_from_the_learned_potentials": {"cell_angstrom": [10.5, 10.5, 29.0], "elements": "O O O O O O Si O Si Si Si O O O O O Si Si Si O O O O O O Si Si Si O O O Si O O O O Si O O O O Si O O O O Si Si O O Si Si O O Si O O O O O Si Si Si Si O O O Si O O O Si O O Hf O O Hf O Hf O O O Hf O Hf O O O O Hf O Hf Hf Hf Hf O O O O O O Hf O O O Hf O Hf O O O O Hf O O Hf Hf O O O Hf O O Hf O Hf O O O Hf Hf O O O Hf Hf O O O O Hf O O O O Sc O Sc O O O Sc O Sc Zr O Zr Sc O Sc O O O O", "tags": "101110011011010001010010011000100001011110010000100011110011111001010101211122122221221112212111211211222111121122221212211221122111221221112221111111111111111111111", "positions_angstrom": [[7.994, 2.627, 9.859], [5.072, 6.774, 6.475], [5.904, 5.757, 9.783], [8.091, 4.584, 11.707], [2.033, 8.496, 11.503], [7.881, 7.636, 6.138], [1.552, 8.604, 6.481], [6.223, 8.35, 10.736], [4.329, 5.422, 9.732], [4.148, 9.952, 6.313], [7.04, 9.721, 11.088], [2.001, 5.972, 12.261], [2.979, 3.093, 6.382], [2.143, 1.708, 14.602], [3.766, 5.393, 8.205], [9.77, 1.144, 8.57], [4.413, 2.364, 6.614], [3.62, 8.573, 14.732], [8.202, 1.289, 8.974], [4.043, 4.043, 10.589], [1.189, 4.68, 7.964], [5.832, 3.13, 6.306], [1.756, 0.465, 12.241], [2.469, 7.542, 7.345], [9.342, 5.638, 5.417], [2.168, 6.906, 10.988], [2.822, 0.986, 13.337], [9.357, 4.074, 5.864], [6.7, 7.83, 8.33], [0.802, 9.751, 7.344], [1.142, 6.728, 9.751], [0.252, 5.694, 8.825], [4.373, 0.968, 5.766], [9.897, 6.681, 7.825], [2.63, 5.498, 5.882], [8.221, 6.778, 10.162], [3.447, 0.871, 8.767], [8.416, 2.011, 12.418], [0.742, 9.99, 10.029], [6.122, 2.865, 11.734], [9.822, 6.607, 12.115], [7.42, 2.819, 6.586], [1.883, 1.278, 8.584], [3.881, 2.049, 12.665], [0.444, 3.66, 5.776], [4.423, 2.023, 8.202], [1.805, 4.212, 6.508], [0.62, 0.262, 8.583], [6.104, 0.051, 12.069], [3.784, 10.035, 7.906], [9.432, 7.019, 6.285], [6.34, 7.835, 6.752], [3.464, 10.121, 14.043], [9.926, 4.888, 9.94], [6.724, 7.164, 9.778], [7.763, 0.646, 15.081], [8.34, 2.939, 5.178], [7.462, 1.465, 7.519], [3.661, 6.717, 10.424], [3.415, 0.213, 10.284], [4.619, 3.4, 11.984], [9.04, 5.703, 11.055], [0.729, 8.544, 15.213], [3.541, 6.37, 6.93], [8.438, 3.956, 7.262], [7.5, 0.028, 9.704], [2.795, 9.296, 5.608], [7.745, 3.042, 11.403], [5.598, 9.187, 6.188], [8.442, 9.357, 11.803], [0.24, 7.899, 5.741], [2.093, 10.045, 10.956], [7.824, 3.134, 21.804], [4.07, 3.238, 18.281], [2.515, 6.509, 19.73], [8.822, 6.573, 18.196], [7.823, 10.135, 21.805], [3.985, 1.38, 22.301], [6.523, 4.752, 19.5], [1.32, 6.629, 23.396], [7.867, 1.382, 23.761], [10.352, 6.631, 22.002], [10.351, 3.131, 22.004], [7.804, 3.085, 19.599], [2.614, 4.88, 23.772], [1.32, 3.129, 23.397], [0.814, 9.803, 18.742], [10.232, 9.015, 14.023], [10.157, 8.033, 16.314], [7.867, 4.882, 23.76], [6.574, 3.129, 23.391], [3.417, 8.437, 20.037], [9.237, 4.88, 22.289], [2.617, 3.112, 19.693], [4.985, 5.144, 18.183], [7.486, 10.117, 19.637], [0.174, 1.38, 23.817], [0.8, 4.793, 16.924], [3.598, 6.612, 18.093], [5.428, 1.379, 23.822], [4.512, 1.62, 16.188], [1.289, 1.593, 19.845], [1.32, 10.129, 23.397], [0.173, 4.881, 23.818], [2.574, 6.633, 21.815], [6.483, 2.85, 14.632], [10.232, 5.096, 18.53], [8.954, 4.876, 20.211], [5.195, 1.453, 18.322], [10.35, 10.129, 22.006], [1.33, 4.656, 19.697], [3.845, 1.41, 20.187], [5.098, 10.13, 22.009], [6.574, 6.629, 23.39], [2.615, 1.383, 23.774], [5.427, 8.379, 23.822], [2.813, 0.507, 16.314], [9.237, 1.38, 22.289], [0.785, 6.982, 18.946], [2.572, 3.134, 21.814], [7.825, 6.634, 21.804], [7.433, 6.661, 19.664], [6.87, 2.612, 17.649], [2.615, 8.382, 23.771], [3.986, 8.379, 22.3], [6.126, 6.848, 18.072], [9.965, 8.332, 18.348], [5.427, 4.88, 23.822], [7.866, 8.381, 23.759], [9.36, 3.229, 18.233], [2.404, 10.35, 19.782], [8.069, 2.538, 15.954], [0.173, 8.378, 23.819], [5.098, 3.13, 22.009], [9.484, 3.639, 15.148], [6.574, 10.128, 23.391], [9.238, 8.38, 22.289], [8.921, 8.42, 20.114], [3.942, 9.031, 16.235], [6.357, 8.431, 19.959], [5.099, 6.629, 22.008], [3.985, 4.879, 22.301], [2.572, 10.136, 21.815], [5.172, 4.824, 16.243], [1.681, 1.979, 17.244], [2.593, 4.262, 14.975], [10.07, 8.515, 12.119], [2.078, 7.769, 14.751], [10.333, 1.258, 18.436], [9.813, 1.432, 16.39], [6.094, 10.141, 18.093], [9.001, 1.296, 20.061], [6.885, 1.264, 13.358], [1.149, 9.951, 15.881], [4.915, 8.45, 18.281], [4.569, 3.405, 15.153], [4.39, 7.434, 13.97], [0.87, 3.268, 15.745], [3.101, 5.867, 13.839], [8.79, 10.009, 17.908], [9.24, 10.162, 15.84], [6.491, 1.461, 19.896], [3.54, 0.048, 18.158], [4.537, 4.46, 13.198], [3.819, 4.935, 20.173]]}, "structure_after_r2SCAN": {"cell_angstrom": [10.5, 10.5, 29.0], "elements": "O O O O O O Si O Si Si Si O O O O O Si Si Si O O O O O O Si Si Si O O O Si O O O O Si O O O O Si O O O O Si Si O O Si Si O O Si O O O O O Si Si Si Si O O O Si O O O Si O O Hf O O Hf O Hf O O O Hf O Hf O O O O Hf O Hf Hf Hf Hf O O O O O O Hf O O O Hf O Hf O O O O Hf O O Hf Hf O O O Hf O O Hf O Hf O O O Hf Hf O O O Hf Hf O O O O Hf O O O O Sc O Sc O O O Sc O Sc Zr O Zr Sc O Sc O O O O", "tags": "101110011011010001010010011000100001011110010000100011110011111001010101211122122221221112212111211211222111121122221212211221122111221221112221111111111111111111111", "positions_angstrom": [[7.991, 2.655, 9.823], [5.072, 6.774, 6.475], [5.914, 5.83, 9.81], [8.094, 4.647, 11.688], [2.02, 8.554, 11.514], [7.881, 7.636, 6.138], [1.552, 8.604, 6.481], [6.269, 8.413, 10.774], [4.343, 5.501, 9.728], [4.148, 9.952, 6.313], [7.111, 9.768, 11.153], [2.092, 6.092, 12.298], [2.979, 3.093, 6.382], [2.279, 1.976, 14.6], [3.766, 5.393, 8.205], [9.77, 1.144, 8.57], [4.413, 2.364, 6.614], [3.775, 8.836, 14.814], [8.202, 1.289, 8.974], [4.057, 4.15, 10.609], [1.189, 4.68, 7.964], [5.832, 3.13, 6.306], [1.818, 0.534, 12.296], [2.469, 7.542, 7.345], [9.342, 5.638, 5.417], [2.182, 6.972, 10.977], [2.886, 1.174, 13.347], [9.357, 4.074, 5.864], [6.7, 7.83, 8.33], [0.802, 9.751, 7.344], [1.151, 6.731, 9.752], [0.252, 5.694, 8.825], [4.373, 0.968, 5.766], [9.897, 6.681, 7.825], [2.63, 5.498, 5.882], [8.256, 6.834, 10.164], [3.447, 0.871, 8.767], [8.462, 2.092, 12.377], [0.763, 10.045, 10.052], [6.155, 2.946, 11.727], [9.881, 6.637, 12.119], [7.42, 2.819, 6.586], [1.883, 1.278, 8.584], [3.896, 2.181, 12.56], [0.444, 3.66, 5.776], [4.423, 2.023, 8.202], [1.805, 4.212, 6.508], [0.62, 0.262, 8.583], [6.234, 0.112, 12.182], [3.784, 10.035, 7.906], [9.432, 7.019, 6.285], [6.34, 7.835, 6.752], [3.606, 10.372, 14.096], [9.931, 4.908, 9.95], [6.752, 7.225, 9.806], [7.997, 0.951, 15.125], [8.34, 2.939, 5.178], [7.462, 1.465, 7.519], [3.664, 6.82, 10.367], [3.426, 0.238, 10.288], [4.67, 3.524, 11.992], [9.067, 5.757, 11.062], [0.896, 8.844, 15.285], [3.541, 6.37, 6.93], [8.438, 3.956, 7.262], [7.513, 0.052, 9.74], [2.795, 9.296, 5.608], [7.764, 3.107, 11.361], [5.598, 9.187, 6.188], [8.536, 9.382, 11.802], [0.24, 7.899, 5.741], [2.103, 10.114, 10.995], [8.143, 3.578, 21.914], [4.343, 3.643, 18.357], [2.834, 6.937, 19.833], [9.126, 6.987, 18.326], [8.142, 10.579, 21.915], [4.304, 1.824, 22.412], [6.835, 5.147, 19.58], [1.639, 7.074, 23.507], [8.187, 1.826, 23.872], [10.671, 7.076, 22.113], [10.67, 3.575, 22.115], [8.115, 3.498, 19.699], [2.934, 5.324, 23.883], [1.639, 3.574, 23.507], [1.114, 10.227, 18.849], [10.379, 9.211, 14.082], [10.361, 8.412, 16.452], [8.186, 5.326, 23.87], [6.894, 3.573, 23.501], [3.737, 8.871, 20.136], [9.556, 5.325, 22.399], [2.945, 3.55, 19.822], [5.3, 5.548, 18.263], [7.781, 10.543, 19.752], [0.493, 1.824, 23.928], [1.009, 5.122, 16.982], [3.91, 7.008, 18.198], [5.747, 1.823, 23.933], [4.712, 1.974, 16.238], [1.611, 2.041, 19.892], [1.64, 10.573, 23.508], [0.492, 5.325, 23.929], [2.893, 7.077, 21.926], [6.666, 3.114, 14.627], [10.55, 5.51, 18.634], [9.259, 5.32, 20.322], [5.476, 1.855, 18.397], [10.669, 10.574, 22.116], [1.664, 5.091, 19.777], [4.159, 1.83, 20.283], [5.417, 10.574, 22.12], [6.893, 7.073, 23.501], [2.934, 1.827, 23.884], [5.746, 8.823, 23.932], [3.029, 0.826, 16.365], [9.557, 1.824, 22.4], [1.113, 7.401, 19.02], [2.892, 3.578, 21.924], [8.144, 7.078, 21.914], [7.746, 7.058, 19.778], [7.171, 2.999, 17.698], [2.934, 8.826, 23.881], [4.306, 8.824, 22.41], [6.43, 7.252, 18.188], [10.265, 8.747, 18.48], [5.746, 5.324, 23.932], [8.186, 8.825, 23.869], [9.689, 3.629, 18.403], [2.711, 10.785, 19.874], [8.257, 2.879, 15.933], [0.492, 8.823, 23.929], [5.417, 3.574, 22.12], [9.686, 3.981, 15.181], [6.894, 10.573, 23.502], [9.557, 8.824, 22.399], [9.231, 8.852, 20.236], [4.124, 9.343, 16.3], [6.663, 8.847, 20.067], [5.418, 7.073, 22.118], [4.304, 5.324, 22.411], [2.892, 10.58, 21.925], [5.494, 5.16, 16.329], [1.9, 2.286, 17.25], [2.842, 4.576, 15.081], [10.14, 8.55, 12.23], [2.24, 8.04, 14.847], [10.61, 1.666, 18.528], [10.011, 1.824, 16.478], [6.369, 10.55, 18.2], [9.303, 1.704, 20.182], [6.988, 1.413, 13.433], [1.333, 10.288, 15.878], [5.214, 8.849, 18.416], [4.811, 3.761, 15.249], [4.53, 7.696, 14.025], [1.062, 3.585, 15.81], [3.274, 6.108, 13.832], [9.074, 10.419, 18.032], [9.482, 10.526, 15.955], [6.784, 1.892, 19.971], [3.806, 0.457, 18.223], [4.646, 4.605, 13.198], [4.152, 5.368, 20.277]]}, "run_times": ["melt and quench of 2 cells with the learned potential PET-MAD, 64 runs (165 atoms): 1,986 to 4,777 s each on 4 vCPUs (AMD EPYC, Intel Xeon).", "r²SCAN relaxation, 128 runs (165 atoms): 116 to 967 s each on 16 vCPUs (AMD EPYC, Intel Xeon).", "HSE06 single point, 4 runs (165 atoms): 430 to 681 s each on 16 vCPUs (AMD EPYC)."]}